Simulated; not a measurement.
{"fragment": "PH", "formula": "PH", "face": "Rh(111)", "about": "Part of a network of reactions for the thermal atomic layer deposition of Rh on itself. The slab was cut from the crystal at rev-vdW-DF2's lattice (a = 3.811 Å), and is 6.6 Å thick, with its lowest 50% of atoms held. In rev-vdW-DF2's tests of this slab with Cl, CO and an adatom, a finer k-mesh than the energies' moved an energy of adsorption by up to 0.01 eV (0.6%), a wider cell (where the site was the same) by 0.04 eV (2.1%), and more held layers by 0.06 eV (3.0%), where the percentages are of those energies' mean size. The clean slab has no moment in rev-vdW-DF2, but r²SCAN+rVV10 has a magnetic state that is 3 meV an atom lower, which isn't used.", "method": "Plane-wave PAW DFT. rev-vdW-DF2 made the structures and vibrations, from starts that learned potentials proposed, and r²SCAN+rVV10, optB88-vdW and RPBE are single points on those structures. optB88-vdW is close kin to rev-vdW-DF2, so their agreement shows little, and RPBE has no dispersion, so it binds large fragments too weakly. A star marks what is adsorbed. Each fragment is alone in its cell on a clean face, where a film that grows is crowded and rough. Energies are electronic, with no zero-point energy unless they say so. The slab is Rh64, with its lowest 32 atoms held, in a cell of 1.01 nm² by 22.5 Å, with a dipole correction. Its k-mesh is 2×2 shifted for structures and 3×3 shifted for energies, which are extrapolated from a Gaussian smearing of 0.2 eV. Each energy had a search for lower electronic states. rev-vdW-DF2's also tested for a magnet, and the other methods have spin only where it found one. Free molecules and solids were relaxed in rev-vdW-DF2 too, in cells and meshes of their own, and each method has one cutoff for them and the slab. Atoms count as bonded within 1.22 times the sum of their covalent radii plus 0.1 Å, and hollows of different stacking aren't told apart. Wavenumbers are with the slab held still, so by the reduced mass the stretch of a bond to one of its atoms is too low, by up to about half where that atom is much the lighter.", "search": "The learned potential PET-MAD relaxed 32 starts, which were made by docking it at random sites. It then tried 16 changes to the lowest. Another learned potential relaxed 48 more starts. DFT relaxed 2 of the proposed structures.", "known_errors": ["Against 9 binding energies of H, O and small molecules on Ru, Rh and Ir, derived from measurements, the mean absolute error was 0.33 eV (29% of the mean size) in rev-vdW-DF2, 0.49 (43%) in r²SCAN+rVV10, 0.33 (29%) in optB88-vdW and 0.29 (25%) in RPBE. In rev-vdW-DF2, all of them were too strong. RPBE's error is mostly that of NH₃ and two alkanes, which it binds too weakly or not at all. In rev-vdW-DF2, 7 differences between them of over 0.2 eV (0.61 on average) were 25% off, and 100% had the right sign. So rev-vdW-DF2 missed our pass mark (0.2 eV and 25%, with differences under 50% off and 85% right in sign). Trends between faces are barely tested. No measured case had a halogen, a precursor or a large ligand, or was on Mo or a compound.", "A random 75 early fragments were searched again, about three times as hard and from another seed. In rev-vdW-DF2 that found a state over 0.1 eV lower (3% of a mean formation energy) in 6 of them, by at most 0.8 eV. The larger ones among them had had about 50 to 65 starts on PET-MAD, where later ones have 112."], "first_starts_that_became_something_else_on_PET-MAD": {"H* + P*": 19}, "formation_energy_eV": {"reaction": "PH3(g) → PH* + H2(g)", "rev-vdW-DF2": -2.19, "r²SCAN+rVV10": -2.46, "optB88-vdW": -2.08, "RPBE": -1.63, "range": "0.83 eV, 40% of their mean size (0.38 eV without RPBE)", "signs": "agree"}, "in_rev-vdW-DF2": {"bonded": "P to 3 Rh", "bonds_to_the_slab_Å": {"P1–Rh(s)": [2.23, 2.23, 2.23]}, "own_bonds_Å": {"P1–H2": 1.43}, "bader_charge_e": 0.18, "bader_charges_e": {"P1": 0.57, "H2": -0.39}, "work_function_eV": {"clean": 5.43, "with_it": 5.12}, "d_band_centre_of_the_bonded_atoms_when_clean_eV": -1.77, "largest_move_of_a_slab_atom_Å": 0.12, "wavenumbers_cm-1": "250 253 371 453 456 2246", "poses_and_their_eV_above_it_on_the_structures_mesh": [["P to 3 Rh", 0.0], ["P to 3 Rh", 0.05]], "structure_Å": "P1 0.00 0.00 1.59; H2 0.01 0.00 3.02; Rh(s) -1.43 -0.81 0.08; Rh(s) 1.42 -0.82 0.08; Rh(s) -0.01 1.64 0.08"}, "run_times": ["a search for a fragment's poses with the learned potential PET-MAD (66 atoms): 140 s on 16 vCPUs (AMD EPYC).", "relaxations with a learned potential, and not DFT (66 atoms): 2 s on one shared H100.", "rev-vdW-DF2 relaxation of a slab, 3 runs (64 to 66 atoms): 27 to 85 s each on 16 vCPUs (AMD EPYC).", "rev-vdW-DF2 single point on a slab, with a search for lower electronic states, 3 runs (64 to 66 atoms): 21 to 315 s each on 16 vCPUs (AMD EPYC).", "r²SCAN+rVV10 single point on a slab, with a search for lower electronic states, 2 runs (64 to 66 atoms): 103 to 183 s each on 16 vCPUs (AMD EPYC).", "optB88-vdW single point on a slab, with a search for lower electronic states, 2 runs (64 to 66 atoms): 43 to 85 s each on 16 vCPUs (AMD EPYC).", "RPBE single point on a slab, with a search for lower electronic states, 2 runs (64 to 66 atoms): 26 to 56 s each on 16 vCPUs (AMD EPYC).", "rev-vdW-DF2 force constants of an adsorbate by finite differences in the DFT code (66 atoms): 193 s on 16 vCPUs (AMD EPYC)."]}